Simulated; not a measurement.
{"property": "XPS core-level shifts at a defect", "host": "wurtzite AlN", "formula": "AlN", "space_group": "P6_3mc", "defect": "an interstitial C", "symbol": "C_i(+4)", "charge": 4, "series": ["Core-level shifts of C in wurtzite AlN", "Core-level shifts of the host's atoms around an interstitial guest in wurtzite AlN"], "method": "Every value is calculated by DFT, and not measured, in the plane-wave PAW program VASP 6.6.1. The cell has 160 sites, on a lattice from r²SCAN in our DFT code, with one mean-value k-point, a cutoff of 410 eV and the PAW files Al_GW, C and N. The start is the lowest state of this charge in an earlier search of many sites, shapes and spins, in r²SCAN and HSE06. Its relaxation is in the meta-GGA r²SCAN, as a closed shell. That state's bonds, charges and core levels are used to choose at most three atoms, within 5.5 Å of the defect. On that structure, r²SCAN, the screened hybrid HSE06 and the GGA PBEsol give each one's binding energy as the difference of two total energies (ΔSCF), without and with a whole core hole. Its electron leaves the cell, the valence electrons relax, and the atoms and the other core electrons are held. The hole has no spin, and there is no spin–orbit coupling. Such an energy holds a constant of the PAW file, so only its shift is given, from a reference in the same supercell. Our own code aligns each cell with the perfect one by its far atoms' core levels, and takes out the potential of a charged defect's images, as Kumagai and Oba's point charges (Phys. Rev. B 89, 195205) in the crystal's calculated static permittivity. Bader charges are from critic2, with the smooth valence density summed in the whole density's basins, so they can differ from all-electron ones. The warm-ups start from neutral atoms' density, which in a charged cell draws a harmless warning from VASP's mixer (BRMIX).", "definitions": "A positive shift is to a higher binding energy. It's that between two peaks of one sample, with one Fermi level, in the limit of few defects. A defect that moves the Fermi level also moves all the peaks together, which isn't counted. A charged defect's own potential is counted, with no screening by free carriers or by a nearby defect of the other sign. The initial-state part is from the Kohn–Sham core level in the ground state, and the screening part is the rest, which is negative where the electrons screen the hole better than at the reference. The final state is the one that an SCF with a closed shell reached, and there are no satellites, widths or intensities. Few atoms lie beside a dilute defect, so a shift doesn't show that its peak could be seen. A small v is a vacancy.", "lab_check": "This method missed its lab check, whose mark was a mean miss of 25%. On 36 shifts of a host's atom with one or two known bonds changed, r²SCAN's mean miss was 0.63 eV, or 56% of the measured shifts' mean size (59% in HSE06 and 52% in PBEsol). Of the 34 that were measured at 0.3 eV or more, it gave 33 the right sign and 1 almost no shift, but it gave the smaller shift of Si–H in silicon the wrong sign. All are lines of O, C, Si, Ge or As, so no metal's line was checked, and none was measured at a lone defect in a bulk crystal. They are of the same bond at a surface, at an interface or in a film, where its strain, screening and charge differ. Our shift was too large in 13 of the 14 where our defect was charged (mostly O–H), and too small in 15 of the 22 where it was neutral. On 6 shifts between two forms of a guest, mostly in heavily doped or implanted samples, r²SCAN's mean miss was 2.55 eV (89%), with every sign right. Most of that miss is from two shifts in SiO₂ between forms of opposite charge, which it made about 2.5 times too large.", "known_error": "In our tests in r²SCAN, a cell about twice as large moved 35 shifts at 16 charged defects by a mean 0.02 eV (1.5% of their mean size) and at most 0.08, and 12 shifts at 6 neutral ones by a mean 0.04 eV (6%) and at most 0.15, at a deep defect in silicon. A cutoff of 600 eV with harder PAW files for the light elements moved 20 shifts by a mean 0.01 eV (0.7%). Like atoms' core levels in the perfect cells differ by up to 0.04 eV, and mostly by under 0.01, so a shift of under 0.1 eV means little. Searching 47 defects again, with three times the random moves, found a state that was over 0.1 eV lower at 5 of their 154 stable charges (3%), all in oxides.", "notes": ["In our tests on a few gas molecules, the frozen core of this PAW file for Al put two Al 2p shifts a mean 0.15 eV (12%) off all-electron ΔSCF's in PySCF."], "lines": [{"line": "C 1s", "atom": "C1", "which": "the defect's own C", "neighbours_in_r²SCAN": "3 N at 1.38 Å and 3 Al at 2.20 Å", "Bader_charge_in_r²SCAN_e": 1.35, "against": "the line of C_N(-1) in the same crystal", "note": "With the hole the far atoms feel only part of the charge that they do of a hole in the perfect crystal (59% in r²SCAN and 56% in PBEsol). So some charge may have fallen towards that hole, or another final state may lie close by, and this shift is less sure.", "shift_eV": {"r²SCAN": 11.05, "HSE06": 11.34, "PBEsol": 10.33}, "agreement_between_methods": "The three methods agree on the sign. They span 1.01 eV, or 9% of their mean size.", "parts_in_r²SCAN_eV": {"initial_state": 10.87, "screening": 0.18}, "alignment_and_images_included_in_r²SCAN_eV": 2.07, "reference_sites_in_r²SCAN": [{"neighbours": "4 Al at 1.89 to 1.91 Å", "Bader_charge_e": -2.94}]}, {"line": "N 1s", "atom": "N2", "which": "the N whose bonds the defect changes most, or one of several such, which is on or near a site of its own, 1.4 Å from the nearest part of the defect", "neighbours_in_r²SCAN": "1 C at 1.38 Å and 3 Al at 1.96 to 2.09 Å", "Bader_charge_in_r²SCAN_e": -1.87, "against": "the line of N in the perfect crystal", "shift_eV": {"r²SCAN": 4.2, "HSE06": 4.22, "PBEsol": 4.01}, "agreement_between_methods": "The three methods agree on the sign. They span 0.21 eV, or 5% of their mean size.", "parts_in_r²SCAN_eV": {"initial_state": 4.24, "screening": -0.04}, "alignment_and_images_included_in_r²SCAN_eV": 1.64, "reference_sites_in_r²SCAN": [{"neighbours": "4 Al at 1.89 to 1.90 Å", "Bader_charge_e": -2.4}]}, {"line": "Al 2p", "atom": "Al7", "which": "the Al whose bonds the defect changes most, or one of several such, which is on or near a site of its own, 2.2 Å from the nearest part of the defect", "neighbours_in_r²SCAN": "4 N at 1.79 to 1.96 Å and 1 C at 2.20 Å", "Bader_charge_in_r²SCAN_e": 2.39, "against": "the line of Al in the perfect crystal", "shift_eV": {"r²SCAN": 2.67, "HSE06": 2.69, "PBEsol": 2.56}, "agreement_between_methods": "The three methods agree on the sign. They span 0.13 eV, or 5% of their mean size.", "parts_in_r²SCAN_eV": {"initial_state": 2.67, "screening": 0.0}, "alignment_and_images_included_in_r²SCAN_eV": 1.62, "reference_sites_in_r²SCAN": [{"neighbours": "4 N at 1.89 to 1.90 Å", "Bader_charge_e": 2.4}]}], "structure_in_r²SCAN": {"shape": "One C lies between the sites, with 3 N at 1.38 Å and 3 Al at 2.20 Å. Of the host's other atoms, these have drawn apart: Al–N from 1.89 to 2.55 Å, N–Al from 1.89 to 2.55 Å and Al–N from 1.89 to 2.58 Å.", "largest_force_eV_per_Å": 0.03, "triplet_above_the_closed_shell_at_this_structure_and_k_point_eV": 3.06, "nearest_and_most_shifted_atoms": {"columns": "atom, x, y and z (Å from the defect's middle), Bader charge (e), and initial-state shift (eV; Al 2p, C 1s and N 1s) from its own site in the perfect crystal, or for one of the defect's own atoms from its reference", "rows": ["C1 0.000 0.000 0.000 +1.35 +10.87", "N2 0.001 -1.379 0.064 -1.87 +4.24", "N3 -1.195 0.689 0.068 -1.88 +4.27", "N4 1.197 0.690 0.066 -1.88 +4.27", "Al5 -1.748 -1.021 0.863 +2.39 +2.66", "Al6 1.750 -1.021 0.862 +2.39 +2.66", "Al7 0.000 2.027 0.863 +2.39 +2.67", "Al8 -1.546 0.888 -1.979 +2.40 +2.11", "Al9 1.549 0.886 -1.978 +2.40 +2.11", "Al10 0.002 -1.797 -1.983 +2.40 +2.11", "N11 0.002 1.812 -2.395 -2.39 +1.69", "N12 -1.570 -0.914 -2.397 -2.38 +1.68", "N13 1.574 -0.915 -2.399 -2.38 +1.68", "N14 0.001 1.805 2.669 -2.38 +1.96", "N15 -1.564 -0.911 2.671 -2.38 +1.96", "N16 1.567 -0.910 2.670 -2.38 +1.96", "Al17 3.311 1.906 0.810 +2.37 +2.45", "Al18 -3.310 1.913 0.809 +2.37 +2.46"]}, "references": {"C_N(-1)": "One C lies on a 4-fold site of N, with 4 Al at 1.89 to 1.91 Å."}, "primitive_cell_Å": ["3.1071 0.0000 0.0000", "-1.5536 2.6908 0.0000", "0.0000 0.0000 4.9789"], "supercell_matrix": [[-4, 0, 0], [1, -2, 2], [2, 5, 0]], "nearest_image_Å": 12.4}, "run_times": ["r²SCAN relaxation in VASP, with core levels and a triplet's single point, 2 runs (160 to 161 atoms): 403 to 406 s each on 16 vCPUs (AMD EPYC).", "r²SCAN relaxation of the perfect cell in VASP, with core levels (160 atoms): 205 s on 16 vCPUs (AMD EPYC).", "r²SCAN single point in VASP, and its Bader charges in critic2, 3 runs (160 to 161 atoms): 245 to 312 s each on 16 vCPUs (AMD EPYC, Intel Xeon).", "r²SCAN single points without a core hole and with each, in VASP, from a semilocal warm-up, 4 runs (160 to 161 atoms): 252 to 806 s each on 16 vCPUs (AMD EPYC).", "HSE06 single point without a core hole, in VASP, from a semilocal warm-up, 3 runs (160 to 161 atoms): 500 to 636 s each on 16 vCPUs (AMD EPYC, Intel Xeon).", "HSE06 single point with a core hole, in VASP, from a semilocal warm-up, 6 runs (160 to 161 atoms): 383 to 740 s each on 16 vCPUs (AMD EPYC, Intel Xeon).", "PBEsol single points without a core hole and with each, in VASP, from a semilocal warm-up, 4 runs (160 to 161 atoms): 89 to 306 s each on 16 vCPUs (AMD EPYC, Intel Xeon).", "PBEsol single point without a core hole, in VASP, from a semilocal warm-up (160 atoms): 59 s on 16 vCPUs (Intel Xeon)."]}